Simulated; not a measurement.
{"formula": "RhAs", "space_group": "Pnma", "property": "plasma frequency and Fermi velocity", "method": {"name": "r²SCAN", "program": "The DFT code and BoltzTraP2 26.3.1", "known_error": "In our tests on 28 metals, its plasma frequencies missed the measured ones by 13% in the median and were mostly too high, most of all in the magnets Fe and FeSn, at 1.7 and 2.6 times the measured."}, "notes": ["BoltzTraP2 interpolated the bands from 1768 irreducible k-points. The sums over the Fermi surface are at 300 K, without spin–orbit coupling. The plasma frequency is Drude's, unscreened. All electrons are taken to have one mean free path λ, which isn't calculated. Correlations that make electrons heavier are left out."], "values": {"plasma_frequency_eV": 3.14, "rms_fermi_velocity_1e5_m_per_s": 3.73, "resistivity_times_mean_free_path_1e-16_ohm_m2": 20.9, "lowest_plasma_frequency_eV": 2.52, "highest_plasma_frequency_eV": 3.58, "resistivity_times_mean_free_path_along_best_axis_1e-16_ohm_m2": 16.5, "resistivity_times_mean_free_path_along_worst_axis_1e-16_ohm_m2": 30.5}, "structure": {"cell": {"a": 5.674, "b": 3.613, "c": 6.091}, "sites": [["Rh", "4c", -0.0007, 0.25, 0.1954], ["As", "4c", 0.1969, 0.25, 0.586]], "relaxed_in": "r²SCAN", "starting_structure": "a measured one from the Crystallography Open Database"}, "ground_state": {"method": "r²SCAN", "program": "dft", "energy_above_hull_meV_per_atom": 23, "magnetic_order": "none"}, "notes_on_the_results": {"notes": ["The plasma frequency is 3.58 eV along c, 3.23 along b and 2.52 along a, with a root mean square of 3.14.", "The resistivity times λ is 16.5 × 10⁻¹⁶ Ω m² along c, 19.9 along b and 30.5 along a, with a harmonic mean of 20.9."]}, "run_times": {"this_property": ["r²SCAN single point with band energies (8 atoms, 350 k-points, bands at 117 k-points): 22 s on 4 vCPUs (Intel Xeon).", "r²SCAN single point with band energies, 7 runs (8 atoms, 350 k-points): from 7 s (bands at 320 k-points) to 45 s (bands at 884 k-points) on 16 vCPUs, summing to 2.0 min.", "BoltzTraP2, band interpolation and Boltzmann transport, 4 runs (8 atoms): from 5 s (6 bands, 117 irreducible k-points) to 21 s (6 bands, 1,768 irreducible k-points) on 4 vCPUs (AMD EPYC), summing to 37 s.", "Together these used 36 vCPU-minutes."]}}